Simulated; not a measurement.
{"formula": "BaBiIO6", "space_group": "P312", "property": "electric field gradients and quadrupole couplings", "method": {"name": "r²SCAN", "program": "dft", "known_error": "In our tests on 74 crystals, 83 quadrupole couplings of various elements lay typically 10% from the measured ones, and within 25% four times in five, though small ones can be far off."}, "notes": ["The gradients are for atoms at rest. Vzz is the tensor's principal value of largest size. A coupling is the size of eQVzz/h, for the isotope's tabulated quadrupole moment Q (Stone, IAEA, INDC(NDS)-0833, 2021, and for Bi arXiv:2503.19488). The gradients are calculated with harder PAW data than usual, which can change the gradients at elements other than Bi by about a tenth.", "Spin–orbit coupling is left out, which can move the gradients at and beside Bi and I. In our tests it moved some heavy elements' by next to nothing, and Bi's in Bi₂Se₃ by over half.", "The remaining notes are on the crystal's structure and ground state.", "With spin–orbit coupling a gap in r²SCAN is usually too narrow, so it needn't be nearer the real one than the gap without."], "structure": {"cell": {"a": 5.776, "c": 5.441}, "sites": [["Ba", "1a", 0, 0, 0], ["Bi", "1d", "1/3", "2/3", 0.5], ["I", "1f", "2/3", "1/3", 0.5], ["O", "6l", 0.4042, 0.0593, 0.6995]], "relaxed_in": "r²SCAN", "starting_structure": "a calculated one from the Alexandria database"}, "values": {"sites": {"Ba": {"Vzz_1e21_V_per_m2": -5.02, "asymmetry": 0.0, "isotope": "137Ba", "quadrupole_coupling_size_MHz": 28.6, "highest_NQR_line_MHz": 14.3}, "Bi": {"Vzz_1e21_V_per_m2": 14.7, "asymmetry": 0.0, "Vzz_axis": "along c", "isotope": "209Bi", "quadrupole_coupling_size_MHz": 150, "highest_NQR_line_MHz": 25.0}, "I": {"Vzz_1e21_V_per_m2": 2.39, "asymmetry": 0.0, "isotope": "127I", "quadrupole_coupling_size_MHz": 39.7, "highest_NQR_line_MHz": 11.9}, "O": {"Vzz_1e21_V_per_m2": 14.0, "asymmetry": 0.26, "isotope": "17O", "quadrupole_coupling_size_MHz": 8.65, "highest_NQR_line_MHz": 2.56}}}, "ground_state": {"method": "r²SCAN", "program": "dft", "energy_above_hull_meV_per_atom": 32, "magnetic_order": "none"}, "notes_on_the_results": {"notes": ["By Löwdin's projections, Bi's p orbital along the axis of Vzz holds 0.49 electrons, and the two across it 0.53 each on average. These counts move charge from anions to cations, so they compare only between sites with like neighbours, and to about 0.03 electron. In our tests an imbalance of under 0.2 electron followed the gradient poorly.", "The remaining notes are on the crystal's structure and ground state.", "Without spin–orbit coupling, a wide gap in r²SCAN of an oxide of Bi is typically within about 10% of the measured edge of absorption."]}, "run_times": {"this_property": ["r²SCAN single point with electric field gradients (9 atoms, 7×7×7 k-mesh, 800 eV cutoff): 55 s on 4 vCPUs (Intel Xeon).", "r²SCAN single point (9 atoms, 7×7×7 k-mesh): 26 s on 4 vCPUs (Intel Xeon).", "Together these used 5.4 vCPU-minutes."]}}